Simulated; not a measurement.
{"property": "XPS core-level shifts at a defect", "host": "diamond", "formula": "C", "space_group": "Fd-3m", "defect": "Be on a site of C next to O on a site of C", "symbol": "Be_C–O_C(0)", "charge": 0, "series": ["Core-level shifts of O in diamond", "Core-level shifts of Be in diamond", "Core-level shifts of the host's atoms around a guest on a site of C next to O on a site of C in diamond"], "method": "Every value is calculated by DFT, and not measured, in the plane-wave PAW program VASP 6.6.1. The cell has 216 sites, on a lattice from r²SCAN in our DFT code, with one mean-value k-point, a cutoff of 410 eV and the PAW files Be_GW, C and O. The start is the lowest state of this charge in an earlier search of many sites, shapes and spins, in r²SCAN and HSE06. Its relaxation is in the meta-GGA r²SCAN, as a closed shell. That state's bonds, charges and core levels are used to choose at most three atoms, within 5.5 Å of the defect. On that structure, r²SCAN, the screened hybrid HSE06 and the GGA PBEsol give each one's binding energy as the difference of two total energies (ΔSCF), without and with a whole core hole. Its electron leaves the cell, the valence electrons relax, and the atoms and the other core electrons are held. The hole has no spin, and there is no spin–orbit coupling. Such an energy holds a constant of the PAW file, so only its shift is given, from a reference in the same supercell. Our own code aligns each cell with the perfect one by its far atoms' core levels, and takes out the potential of a charged defect's images, as Kumagai and Oba's point charges (Phys. Rev. B 89, 195205) in the crystal's calculated static permittivity. The warm-ups start from neutral atoms' density, which in a charged cell draws a harmless warning from VASP's mixer (BRMIX).", "definitions": "A positive shift is to a higher binding energy. It's that between two peaks of one sample, with one Fermi level, in the limit of few defects. A defect that moves the Fermi level also moves all the peaks together, which isn't counted. A charged defect's own potential is counted, with no screening by free carriers or by a nearby defect of the other sign. The initial-state part is from the Kohn–Sham core level in the ground state, and the screening part is the rest, which is negative where the electrons screen the hole better than at the reference. The final state is the one that an SCF with a closed shell reached, and there are no satellites, widths or intensities. Few atoms lie beside a dilute defect, so a shift doesn't show that its peak could be seen. A small v is a vacancy.", "lab_check": "This method missed its lab check, whose mark was a mean miss of 25%. On 36 shifts of a host's atom with one or two known bonds changed, r²SCAN's mean miss was 0.63 eV, or 56% of the measured shifts' mean size (59% in HSE06 and 52% in PBEsol). Of the 34 that were measured at 0.3 eV or more, it gave 33 the right sign and 1 almost no shift, but it gave the smaller shift of Si–H in silicon the wrong sign. All are lines of O, C, Si, Ge or As, so no metal's line was checked, and none was measured at a lone defect in a bulk crystal. They are of the same bond at a surface, at an interface or in a film, where its strain, screening and charge differ. Our shift was too large in 13 of the 14 where our defect was charged (mostly O–H), and too small in 15 of the 22 where it was neutral. On 6 shifts between two forms of a guest, mostly in heavily doped or implanted samples, r²SCAN's mean miss was 2.55 eV (89%), with every sign right. Most of that miss is from two shifts in SiO₂ between forms of opposite charge, which it made about 2.5 times too large.", "known_error": "In our tests in r²SCAN, a cell about twice as large moved 35 shifts at 16 charged defects by a mean 0.02 eV (1.5% of their mean size) and at most 0.08, and 12 shifts at 6 neutral ones by a mean 0.04 eV (6%) and at most 0.15, at a deep defect in silicon. A cutoff of 600 eV with harder PAW files for the light elements moved 20 shifts by a mean 0.01 eV (0.7%). Like atoms' core levels in the perfect cells differ by up to 0.04 eV, and mostly by under 0.01, so a shift of under 0.1 eV means little. Searching 61 defects again, with three times the random moves, found a lower state at 7 of their 183 stable charges (4%).", "notes": ["With one k-point, atoms that should be alike beside a deep defect in silicon can differ in their places and shifts, and the most shifted of them is the one given. This host has shown the same error.", "For Be 1s, r²SCAN's initial-state shifts are rough, and so are its screening parts. The whole shifts aren't affected."], "lines": [{"line": "O 1s", "atom": "O1", "which": "the defect's own O", "neighbours_in_r²SCAN": "3 C at 1.59 to 1.60 Å and 1 Be at 1.68 Å", "against": "the line of O_i(0) in the same crystal", "shift_eV": {"r²SCAN": 3.02, "HSE06": 3.2, "PBEsol": 2.93}, "agreement_between_methods": "The three methods agree on the sign. They span 0.27 eV, or 9% of their mean size.", "parts_in_r²SCAN_eV": {"initial_state": 4.7, "screening": -1.68}, "alignment_and_images_included_in_r²SCAN_eV": -0.09, "reference_sites_in_r²SCAN": [{"neighbours": "2 C at 1.27 Å"}]}, {"line": "Be 1s", "atom": "Be2", "which": "the defect's own Be", "neighbours_in_r²SCAN": "3 C at 1.63 Å and 1 O at 1.68 Å", "against": "the line of Be_C(-2) in the same crystal", "shift_eV": {"r²SCAN": 3.5, "HSE06": 3.57, "PBEsol": 3.44}, "agreement_between_methods": "The three methods agree on the sign. They span 0.13 eV, or 4% of their mean size.", "parts_in_r²SCAN_eV": {"initial_state": 3.3, "screening": 0.2}, "alignment_and_images_included_in_r²SCAN_eV": 1.26, "reference_sites_in_r²SCAN": [{"neighbours": "4 C at 1.64 to 1.65 Å"}]}, {"line": "C 1s", "atom": "C6", "which": "the C whose bonds the defect changes most, or one of several such, which is on or near a site of its own, 1.6 Å from the nearest part of the defect", "neighbours_in_r²SCAN": "3 C at 1.51 to 1.52 Å and 1 Be at 1.63 Å", "against": "the line of C in the perfect crystal", "shift_eV": {"r²SCAN": -2.56, "HSE06": -2.61, "PBEsol": -2.46}, "agreement_between_methods": "The three methods agree on the sign. They span 0.15 eV, or 6% of their mean size.", "parts_in_r²SCAN_eV": {"initial_state": -2.69, "screening": 0.13}, "alignment_and_images_included_in_r²SCAN_eV": -0.03, "reference_sites_in_r²SCAN": [{"neighbours": "4 C at 1.54 Å"}]}], "structure_in_r²SCAN": {"shape": "One O lies on a 4-fold site of C, with 3 C at 1.59 to 1.60 Å and 1 Be at 1.68 Å. One Be lies on a 4-fold site of C, with 3 C at 1.63 Å and 1 O at 1.68 Å. Those two atoms are 1.68 Å apart.", "largest_force_eV_per_Å": 0.03, "triplet_above_the_closed_shell_at_this_structure_and_k_point_eV": 2.23, "nearest_and_most_shifted_atoms": {"columns": "atom, x, y and z (Å from the defect's middle), and initial-state shift (eV; Be 1s, C 1s and O 1s) from its own site in the perfect crystal, or for one of the defect's own atoms from its reference", "rows": ["O1 -0.485 0.485 -0.486 +4.70", "Be2 0.485 -0.485 0.486 +3.30", "C3 -1.366 -0.509 -1.367 +2.32", "C4 0.509 1.367 -1.367 +2.32", "C5 -1.368 1.368 0.510 +2.31", "C6 1.408 0.493 1.406 -2.69", "C7 -0.493 -1.407 1.407 -2.69", "C8 1.407 -1.407 -0.494 -2.67", "C9 -2.212 0.424 -2.212 +0.59", "C10 -0.424 2.212 -2.212 +0.59", "C11 -2.212 2.212 -0.424 +0.59", "C12 0.448 -2.251 2.251 -0.57", "C13 2.251 -2.250 0.448 -0.57", "C14 2.251 -0.447 2.251 -0.57", "C15 -0.409 -1.361 -2.202 +0.40", "C16 -2.201 -1.361 -0.409 +0.40"]}, "references": {"Be_C(-2)": "One Be lies on a 4-fold site of C, with 4 C at 1.64 to 1.65 Å.", "O_i(0)": "One O lies 0.88 Å from a 4-fold site of C, with 2 C at 1.27 Å. Of the host's other atoms, these have drawn apart: C–C from 1.54 to 2.38 Å."}, "primitive_cell_Å": ["0.0000 1.7799 -1.7799", "-1.7799 -1.7799 0.0000", "0.0000 1.7799 1.7799"], "supercell_matrix": [[-3, 0, 3], [-3, 0, -3], [-3, -6, -3]], "nearest_image_Å": 10.7}, "run_times": ["r²SCAN relaxation in VASP, with core levels and a triplet's single point, 3 runs (216 to 217 atoms): 361 to 461 s each on 16 vCPUs (AMD EPYC, Intel Xeon).", "r²SCAN relaxation of the perfect cell in VASP, with core levels and Bader charges (216 atoms): 156 s on 16 vCPUs (AMD EPYC).", "r²SCAN single point in VASP, and its Bader charges in critic2 (216 atoms): 141 s on 16 vCPUs (AMD EPYC).", "r²SCAN single points without a core hole and with each, in VASP, from a semilocal warm-up, 4 runs (216 to 217 atoms): 153 to 320 s each on 16 vCPUs (AMD EPYC, Intel Xeon).", "HSE06 single point without a core hole, in VASP, from a semilocal warm-up, 4 runs (216 to 217 atoms): 314 to 385 s each on 16 vCPUs (AMD EPYC, Intel Xeon).", "HSE06 single point with a core hole, in VASP, from a semilocal warm-up, 6 runs (216 to 217 atoms): 271 to 392 s each on 16 vCPUs (AMD EPYC, Intel Xeon).", "PBEsol single points without a core hole and with each, in VASP, from a semilocal warm-up, 4 runs (216 to 217 atoms): 107 to 168 s each on 16 vCPUs (AMD EPYC, Intel Xeon).", "PBEsol single point without a core hole, in VASP, from a semilocal warm-up (216 atoms): 80 s on 16 vCPUs (AMD EPYC)."]}